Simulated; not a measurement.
{"formula": "YSc2Au2", "space_group": "P4/mbm", "property": "relaxed structure and formation energy", "method": {"name": "r²SCAN", "program": "our DFT code", "known_error": "On alloys and other crystals with few anions or none in our tests, it missed measured formation enthalpies by 0.05 eV per atom and volumes by 1.5% on average. Its competing phases and elements may have used any of our builds. Put on one zero, their energies agreed within 0.13 meV per atom in nine of ten, but about one magnetic run in fifty ended in another state."}, "notes": ["A learned potential took the relaxation's first steps, and DFT finished it. No distortion of lower symmetry was looked for, except any that an order of spins or orbitals brings, so the crystal may be unstable against one.", "The values with spin–orbit coupling rest on a further run, with no atom moved and the spins started along c. All the others leave it out. In our tests on six compounds, our DFT code and VASP differed by 0.01 eV per atom on average in the coupling's effect on the formation energy.", "The hull is built from a list of measured and predicted phases of these elements, in the same method. Most of those were relaxed by a learned potential and then loosely by DFT, which in a few left the potential's cell as it was.", "In our tests the cohesive energies of 22 transition metals missed by 0.4 eV per atom on average, and a compound carries its elements' errors in proportion.", "The states at the Fermi level are averaged over about 0.1 eV.", "The formation energy is relative to hcp Y (ferromagnetic in r²SCAN, unlike the real metal; the moments lower that metal by about 40 meV per Y atom), hcp Sc (ferromagnetic in r²SCAN, unlike the real metal; the moments lower that metal by about 40 meV per Sc atom) and fcc Au.", "Our list of phases has no other structure of this formula, so none was compared."], "caution": "Some of these results are doubtful; see the notes after them.", "values": {"formation_energy_eV_per_atom": -0.693, "energy_above_hull_meV_per_atom": 119, "cohesive_energy_eV_per_atom": 4.5, "band_gap_eV": 0.0, "states_at_fermi_level_per_eV_per_atom": 1.23, "unenhanced_sommerfeld_coefficient_mJ_per_K2_per_mol_of_atoms": 2.91, "density_g_per_cm3": 8.58, "volume_Å3_per_atom": 22.16, "magnetic_order": "ferromagnetic", "kind_of_order_is_decided_in_this_method": false, "net_moment_μB_per_formula_unit": 0.6, "formation_energy_with_spin_orbit_eV_per_atom": -0.733, "band_gap_with_spin_orbit_eV": 0.0, "dimensions_of_bonding": 3, "is_polar": false, "nearest_neighbours_Å": {"Sc–Au": 2.91, "Y–Au": 3.07}, "neighbours": {"Y": "4 Au at 3.07 Å, 8 Sc at 3.46 Å and 2 Y at 3.57 Å", "Sc": "6 Au (2 at 2.91 and 4 at 2.93 Å), 4 Y at 3.46 Å and 3 Sc (1 at 3.56 and 2 at 3.57 Å)", "Au": "6 Sc (2 at 2.91 and 4 at 2.93 Å), 1 Au at 2.98 Å and 2 Y at 3.07 Å"}, "lowest_mixture_of_other_formulas": [{"formula": "Sc2Au", "space_group": "Pnma", "share_of_atoms": 0.6, "formation_energy_eV_per_atom": -0.715, "structure_is_from": "the Materials Project"}, {"formula": "YAu", "space_group": "Cmcm", "share_of_atoms": 0.4, "formation_energy_eV_per_atom": -0.957, "structure_is_from": "the Materials Project"}], "energy_above_that_mixture_meV_per_atom": 119}, "structure": {"cell": {"a": 7.878, "c": 3.57}, "sites": [["Y", "2a", 0, 0, 0], ["Sc", "4h", 0.1597, 0.6597, 0.5], ["Au", "4g", 0.3663, 0.8663, 0]], "relaxed_in": "r²SCAN", "before_relaxation": {"source": "a calculated one from the Alexandria database", "space_group": "P4/mbm", "cell": {"a": 7.932, "c": 3.568}, "sites": [["Y", "2a", 0, 0, 0], ["Sc", "4h", 0.1602, 0.6602, 0.5], ["Au", "4g", 0.3665, 0.8665, 0]]}}, "notes_on_the_results": {"notes": ["The magnetic order is undecided, since the lowest states are too close to rank with confidence. DFT often gives a metal weak moments that the real one lacks, so this one's may not be real.", "Its states at the Fermi level have no value with spin–orbit coupling, since the ground state and the further runs with it and without it don't all have the same net moment, which may or may not be the coupling's doing.", "The moments vanish in a run with spin–orbit coupling, so the magnetic order that is given may exist only without it."]}, "run_times": {"relaxation_and_ground_state": ["The learned potential PET-MAD, first guess at the structure, which DFT may not use (10 atoms): 15 s on 4 vCPUs (Intel Xeon).", "Our DFT code, r²SCAN single point, 6 runs (10 atoms): from 11 s (160 k-points, light settings) to 42 s (160 k-points, spin-polarised, light settings) on 4 vCPUs, summing to 2.4 min.", "Our DFT code, r²SCAN single point, 5 runs (spin-polarised): from 16 s (10 atoms, 160 k-points, light settings) to 34 s (20 atoms, 96 k-points, light settings) on 16 vCPUs, summing to 2.1 min.", "Our DFT code, r²SCAN relaxation (10 atoms, 192 k-points, spin-polarised, 5 steps): 51 s on 16 vCPUs (Intel Xeon).", "Our DFT code, r²SCAN single point with band energies (10 atoms, 400 k-points, bands at 119 k-points, spin-polarised): 26 s on 16 vCPUs (AMD EPYC).", "Our DFT code, r²SCAN single point with density of states, 2 runs (10 atoms, 108 k-points, 864-point k-mesh for the density of states, spin-polarised): 23 to 46 s each on 16 vCPUs.", "Our DFT code, r²SCAN+SOC single point with density of states (10 atoms, 108 k-points, 864-point k-mesh for the density of states): 66 s on 16 vCPUs (Intel Xeon).", "Together these used 1.7 vCPU-hours."]}}